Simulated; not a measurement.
{"formula": "GdAgSn", "space_group": "P6_3mc", "property": "relaxed structure and formation energy", "method": {"name": "r²SCAN", "program": "dft", "known_error": "On alloys and other crystals with few anions or none in our tests, it missed measured formation enthalpies by 0.05 eV per atom and volumes by 1.5% on average. Its competing phases and elements may have used any of our builds. Put on one zero, their energies agreed within 0.13 meV per atom in nine of ten, but about one magnetic run in fifty ended in another state."}, "notes": ["A learned potential took the relaxation's first steps, and DFT finished it. No distortion of lower symmetry was looked for, except any that an order of spins or orbitals brings, so the crystal may be unstable against one.", "The values with spin–orbit coupling rest on a further run, with no atom moved and the spins started along c. All the others leave it out.", "The hull is built from a list of measured and predicted phases of these elements, in the same method. Most of those were relaxed by a learned potential and then loosely by DFT, which in a few left the potential's cell as it was.", "In our tests the cohesive energies of 22 transition metals missed by 0.4 eV per atom on average, and a compound carries its elements' errors in proportion.", "The states at the Fermi level are averaged over about 0.1 eV.", "The formation energy is relative to ferromagnetic hcp Gd, fcc Ag and grey Sn.", "r²SCAN puts grey tin, the reference for Sn, about 0.1 eV per atom too far below white tin, the metal (against the real difference in Mehl et al., arXiv:2010.07168). So a metal's formation energy can be about 0.1 eV too high for each Sn atom, as our fit to measured intermetallics also finds, with a wide scatter. That changes its energy above the hull only where elemental Sn is a competing phase.", "A non-collinear magnetic order, of which none was calculated, may be lower.", "r²SCAN can choose the wrong magnetic order in a metal."], "values": {"formation_energy_eV_per_atom": -0.636, "energy_above_hull_meV_per_atom": 0, "cohesive_energy_eV_per_atom": 4.02, "band_gap_eV": 0.0, "states_at_fermi_level_per_eV_per_atom": 0.12, "unenhanced_sommerfeld_coefficient_mJ_per_K2_per_mol_of_atoms": 0.27, "density_g_per_cm3": 8.78, "volume_Å3_per_atom": 24.2, "magnetic_order": "antiferromagnetic", "kind_of_order_is_decided_in_this_method": true, "net_moment_μB_per_formula_unit": 0.0, "formation_energy_with_spin_orbit_eV_per_atom": -0.639, "band_gap_with_spin_orbit_eV": 0.0, "states_at_fermi_level_with_spin_orbit_per_eV_per_atom": 0.12, "dimensions_of_bonding": 3, "is_polar": true, "nearest_neighbours_Å": {"Ag–Sn": 2.81, "Gd–Ag": 3.08}, "neighbours": {"Gd": "6 Ag (3 at 3.08 and 3 at 3.58 Å), 6 Sn (3 at 3.19 and 3 at 3.44 Å) and 2 Gd at 3.74 Å", "Ag": "4 Sn (3 at 2.81 and 1 at 3.07 Å) and 6 Gd (3 at 3.08 and 3 at 3.58 Å)", "Sn": "4 Ag (3 at 2.81 and 1 at 3.07 Å) and 6 Gd (3 at 3.19 and 3 at 3.44 Å)"}, "lowest_mixture_of_other_formulas": [{"formula": "Gd3Ag4Sn4", "space_group": "Immm", "share_of_atoms": 0.726, "formation_energy_eV_per_atom": -0.529, "structure_is_by_analogy": true}, {"formula": "Gd5Sn3", "space_group": "I4/mcm", "share_of_atoms": 0.185, "formation_energy_eV_per_atom": -0.842, "structure_is_by_analogy": true}, {"formula": "Gd2Ag7", "space_group": "Cmcm", "share_of_atoms": 0.089, "formation_energy_eV_per_atom": -0.198, "structure_is_by_analogy": true}], "energy_above_that_mixture_meV_per_atom": -79}, "structure": {"cell": {"a": 4.737, "c": 7.474}, "sites": [["Gd", "2a", 0, 0, 0], ["Ag", "2b", "1/3", "2/3", 0.1904], ["Sn", "2b", "1/3", "2/3", 0.7793]], "relaxed_in": "r²SCAN", "before_relaxation": {"source": "a calculated one, made by putting other elements into a structure from the Materials Project or the Crystallography Open Database and relaxing it with the learned potential PET-OMat", "space_group": "P6_3mc", "cell": {"a": 4.764, "c": 7.525}, "sites": [["Gd", "2a", 0, 0, 0], ["Ag", "2b", "1/3", "2/3", 0.1904], ["Sn", "2b", "1/3", "2/3", 0.7826]]}}, "notes_on_the_results": {"notes": ["Learned potentials relaxed some other structures of this formula and put them higher, and DFT didn't calculate them, so one may still be lower. The nearest are in space groups F-43m and P-62m, and are estimated to lie about 45 and 45 meV per atom higher.", "The relaxed crystal is itself among the listed phases, one built by analogy with a form of TbAgSn.", "Its electrons could fill whole bands, but these overlap the next by at least 1.03 eV."]}, "run_times": {"relaxation_and_ground_state": ["The learned potential PET-OMat, first guess at the structure, which DFT may not use (6 atoms): 5 s on 4 vCPUs (AMD EPYC).", "r²SCAN single point, 7 runs (6 atoms, spin-polarised): from 12 s (75 k-points) to 40 s (847 k-points) on 4 vCPUs (Intel Xeon), summing to 3.1 min.", "r²SCAN single point, 5 runs (12 atoms, spin-polarised): from 22 s (192 k-points, light settings) to 44 s (378 k-points) on 16 vCPUs (Intel Xeon), summing to 2.8 min.", "r²SCAN relaxation (6 atoms, 320 k-points, spin-polarised, 5 steps): 22 s on 4 vCPUs (Intel Xeon 6975P-C).", "r²SCAN single point with band energies (12 atoms, 378 k-points, bands at 160 k-points, spin-polarised): 4.0 min on 4 vCPUs (Intel Xeon 6975P-C).", "r²SCAN single point with density of states (12 atoms, 72 k-points, 576-point k-mesh for the density of states, spin-polarised): 57 s on 4 vCPUs (AMD EPYC 9R45).", "r²SCAN+SOC single point with density of states (12 atoms, 72 k-points, 576-point k-mesh for the density of states): 5.5 min on 4 vCPUs (Intel Xeon 6975P-C).", "Together these used 1.7 vCPU-hours."]}}